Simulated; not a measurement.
{"formula": "HfNiGa2", "space_group": "Cmcm", "property": "electric field gradients and quadrupole couplings", "method": {"name": "r²SCAN", "program": "our DFT code", "known_error": "In our tests on 74 crystals, 83 quadrupole couplings of various elements lay typically 10% from the measured ones, and within 25% four times in five, though small ones can be far off."}, "notes": ["The gradients are for atoms at rest. Vzz is the tensor's principal value of largest size. A coupling is the size of eQVzz/h, for the isotope's tabulated quadrupole moment Q (Stone, IAEA, INDC(NDS)-0833, 2021).", "Spin–orbit coupling is left out, which can move the gradients at and beside Hf. In our tests it moved some heavy elements' by next to nothing, and Bi's in Bi₂Se₃ by over half.", "The gradient at Ni is less sure than the known error says. In our repeats of gradients over 0.3 × 10²¹ V/m² that passed our other checks, our DFT code's and VASP's sizes differed by over a quarter at 17 of 48 sites of Ni and 12 of 44 of Ir, against 4% of all others."], "caution": "Some of these results are doubtful; see the notes after them.", "structure": {"cell": {"a": 4.03, "b": 9.481, "c": 6.275}, "sites": [["Hf", "4c", 0, 0.0755, 0.25], ["Ni", "4c", 0, 0.7925, 0.25], ["Ga", "8f", 0, 0.3672, 0.0499]], "relaxed_in": "r²SCAN", "starting_structure": "a calculated one from the Alexandria database"}, "values": {"sites": {"Hf": {"Vzz_1e21_V_per_m2": -7.84, "asymmetry": 0.08, "isotope": "177Hf", "quadrupole_coupling_size_MHz": 639, "highest_NQR_line_MHz": 137}, "Ni": {"Vzz_1e21_V_per_m2": 3.15, "asymmetry": 0.58, "isotope": "61Ni", "quadrupole_coupling_size_MHz": 12.3, "highest_NQR_line_MHz": 6.51}, "Ga": {"Vzz_1e21_V_per_m2": 4.72, "asymmetry": 0.2, "Vzz_axis": "along b", "isotope": "69Ga", "quadrupole_coupling_size_MHz": 19.5, "highest_NQR_line_MHz": 9.81}}}, "ground_state": {"method": "r²SCAN", "program": "our DFT code", "energy_above_hull_meV_per_atom": 0, "magnetic_order": "none"}, "notes_on_the_results": {"notes": ["By Löwdin's projections, Ga's p orbital along the axis of Vzz holds 0.76 electrons, and the two across it 0.87 each on average. These counts move charge from anions to cations, so they compare only between sites with like neighbours, and to about 0.03 electron. In our tests an imbalance of under 0.2 electron followed the gradient poorly.", "At Hf and Ni, a coarser mesh of k-points may change the gradient by up to a quarter, or by 0.04 × 10²¹ V/m² where it is small."]}, "run_times": {"this_property": ["Our DFT code, r²SCAN single point with electric field gradients, 2 runs (8 atoms): 18 s (1,470 k-points) and 19 s (3,240 k-points) on 16 vCPUs (AMD EPYC).", "Our DFT code, r²SCAN single point (8 atoms, 800 k-points): 49 s on 4 vCPUs (AMD EPYC).", "Together these used 13 vCPU-minutes."]}}